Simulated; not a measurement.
{"formula": "BiOBr", "space_group": "P4/nmm", "property": "the band gap in LAK, TASK, mTASK or HLE17, semilocal stand-ins for a hybrid", "method": {"name": "a meta-GGA made for gaps, starting from the crystal as relaxed in r²SCAN+rVV10", "program": "VASP 6.6.1", "settings": {"functional": "mTASK"}, "run_in": "mTASK", "in_general": "Each meta-GGA is self-consistent on the ground state's structure and magnetic order, without spin–orbit coupling. In our tests against measured gaps, mean errors for s–p semiconductors and wide-gap insulators were: TASK +0.1 and −0.5 eV, mTASK +0.4 and +0.5, LAK −0.2 and −2.4, HLE17 −0.3 and −1.7, and r²SCAN −0.6 and −2.5. All were low for oxides with empty d shells, and TASK averaged −0.7 in oxides and fluorides. VASP gives the levels, and our own scripts find the band edges. Any check in GPAW calls Libxc through a wrapper of our own for LAK and HLE17, and makes some of its PAW files afresh.", "caveats": ["With Tl, Pb or Bi, mTASK's gaps lay 1.0 eV over the measured ones on average in our six tests, partly for want of spin–orbit coupling."]}, "notes": ["With Tl, Pb or Bi, mTASK's gaps lay 1.0 eV over the measured ones on average in our six tests, partly for want of spin–orbit coupling."], "structure": {"origin_choice": 2, "cell": {"a": 3.919, "c": 8.161}, "sites": [["Bi", "2c", 0.25, 0.25, 0.1525], ["O", "2a", 0.75, 0.25, 0], ["Br", "2c", 0.25, 0.25, 0.6576]], "relaxed_in": "r²SCAN+rVV10", "starting_structure": "a measured one from the Crystallography Open Database"}, "values": {"band_gap_in_mTASK_in_eV": 3.54, "excess_of_the_least_direct_gap_over_the_band_gap_in_mTASK_in_eV": 0.3}, "notes_on_the_results": {"notes": ["Band gap in mTASK, by VASP, on the structure that r²SCAN+rVV10 gave: 3.54 eV, indirect, from a point near k = (0.4, 0, 0.5) to Z. The least direct gap is 3.84 eV, at Z. Here k is in the reciprocal axes of the conventional cell.", "Band gap in r²SCAN+rVV10 itself, by our DFT code in the ground state: 2.51 eV, indirect, from a point near k = (0.4, 0, 0.5) to Z."]}, "run_times": {"this_calculation": ["VASP, mTASK ground state and band-edge search (6 atoms, 64 k-points): 83 s on 16 vCPUs (AMD EPYC)."]}}